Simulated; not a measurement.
{"formula": "Ba6Cu2N", "space_group": "P2_1/c", "property": "band gap", "method": {"name": "HSE06, without phonons or spin–orbit coupling", "program": "dft", "known_error": "In our tests HSE06 closed several narrow gaps, of up to 0.3 eV, and an optical one of 0.75 eV. A zero can also be false where the real crystal has a lower symmetry."}, "notes": ["The calculation keeps the crystal's symmetry, so it could miss a gap that needs orbitals or charges to order, or atoms to pair."], "values": {"band_gap_eV": 0.0}, "structure": {"cell": {"a": 7.651, "b": 8.388, "c": 13.496, "beta": 125.04}, "sites": [["Ba", "4e", 0.1137, 0.0361, 0.2322], ["Ba", "4e", 0.209, 0.7066, 0.0579], ["Ba", "4e", 0.3634, 0.1559, 0.0656], ["Cu", "4e", 0.289, 0.1057, 0.746], ["N", "2a", 0, 0, 0]], "relaxed_in": "r²SCAN", "starting_structure": "a guess, made by putting other elements into a known structure and scaling its cell"}, "ground_state": {"method": "r²SCAN", "program": "dft", "energy_above_hull_meV_per_atom": 81, "band_gap_eV": 0.0, "magnetic_order": "none"}, "run_times": {"this_property": ["HSE06 single point with band energies (18 atoms, 18 k-points, bands at 12 k-points): 37 s on 32 vCPUs (AMD EPYC).", "HSE06 single point (18 atoms, 18 k-points): 23 s on 32 vCPUs (AMD EPYC).", "Together these used 32 vCPU-minutes."]}}